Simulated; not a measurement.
{"formula": "LiCl", "space_group": "Fm-3m", "property": "sound speeds, the Debye temperature, and rough estimates of the thermal conductivity", "method": {"name": "Christoffel's equation for sound, starting from the crystal as relaxed in BLYP", "program": "dft", "run_in": "BLYP", "by_quantity": ["Debye temperature, longitudinal speed of sound, transverse speed of sound: BLYP, from the elastic constants"], "in_general": "The elastic constants, from strained cells in the ground state's own method, give the speeds and the Debye temperature. Cahill's model gives the conductivity of a glass, and Slack's formula a rough one for the crystal, with no scattering calculated and the anharmonicity guessed from Poisson's ratio. In our test on 51 measured crystals, with r²SCAN's elastic constants, Slack's was typically off by a factor of 2.6, either way. The ground state's own program gives the stresses. Our own scripts fit the elastic constants to them, and apply the published formulas."}, "structure": {"cell": {"a": 5.231}, "sites": [["Li", "4a", 0, 0, 0], ["Cl", "4b", 0.5, 0.5, 0.5]], "relaxed_in": "BLYP", "starting_structure": "a measured one from the Crystallography Open Database"}, "values": {"longitudinal_sound_speed_of_a_polycrystal_in_km/s": 5.08, "shear_sound_speed_of_a_polycrystal_in_km/s": 2.88, "Debye_mean_of_the_sound_speeds_in_km/s": 3.15, "highest_sound_speed_in_any_direction_in_km/s": 5.59, "lowest_sound_speed_in_any_direction_in_km/s": 2.15, "acoustic_impedance_of_a_polycrystal_in_MRayl": 10.0, "Debye_temperature_from_the_elastic_constants_in_K": 358, "least_lattice_thermal_conductivity_at_300_K_by_Cahill's_model_in_W/(m_K)": 0.8, "lattice_thermal_conductivity_at_300_K_by_Slack's_formula_in_W/(m_K)": 7.0}, "notes_on_the_results": {"notes": ["Sound, from the elastic constants by the DFT code's BLYP: in a polycrystal 5.08 km/s lengthwise and 2.88 in shear, from a bulk modulus of 29.0 GPa, a shear modulus of 16.4 GPa and a density of 1.97 g/cm³. Its acoustic impedance is 10.0 MRayl.", "The three waves' speeds in km/s are 4.57, 3.51 and 3.51 along a. Over all directions they range from 2.15 to 5.59.", "Debye temperature: 358 K, from a mean speed of 3.15 km/s, which is over the single crystal's directions and weights the slowest waves most.", "Cahill's model gives 0.80 W/(m K) at 300 K for the conductivity that its lattice would have as a glass, which is roughly the least that it could have.", "Slack's formula gives 7 W/(m K) at 300 K, for 2 atoms in the primitive cell and a Grüneisen parameter of 1.56, which is only guessed from Poisson's ratio, 0.26. No scattering of phonons was calculated."]}, "run_times": {"this_calculation": ["BLYP relaxation in a fixed cell for the elastic constants, 2 runs (2 atoms, 8×8×8 k-mesh, 1 step): 1 s each on 4 vCPUs (Intel Xeon)."]}}